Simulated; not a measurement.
{"formula": "K2PdCl2F4", "space_group": "I4/mmm", "property": "spin–orbit splittings at the band edges", "method": {"name": "r²SCAN with spin–orbit coupling", "program": "dft", "known_error": "In our tests on 11 semiconductors with no atom heavier than tellurium, r²SCAN's split-off energies were typically 5% under the measured ones (in Carrier and Wei, arXiv:cond-mat/0403409), while its gaps are usually too narrow, and its spin splittings have had only one test against measurement (Sakano et al., arXiv:1205.3005)."}, "notes": ["The bands, and so the gap, were made self-consistent with spin–orbit coupling, with no atom moved.", "The crystal has an inversion, which with time reversal keeps every level twofold, so no band's spins are split.", "Coordinates of k are in the reciprocal axes of the conventional cell.", "The remaining notes are on the crystal's structure and ground state.", "In our tests on compounds of Rh, Ir, Pd, Pt or Au with oxygen or a halogen, the gap in r²SCAN was typically 30 to 50% narrower than HSE06's, which may itself be too wide."], "values": {"r²SCAN_gap_without_the_coupling_eV": 1.69, "r²SCAN_gap_with_the_coupling_eV": 1.63, "valence_top_at": "zone-boundary point k = (0, 0, 1)", "conduction_bottom_at": "zone-boundary point k = (0, 0, 1)", "valence_spin_splitting_meV": 0, "valence_spin_splitting_coefficient_α_eV_Å": 0, "conduction_spin_splitting_meV": 0, "conduction_spin_splitting_coefficient_α_eV_Å": 0}, "structure": {"cell": {"a": 6.454, "c": 8.139}, "sites": [["K", "4d", 0, 0.5, 0.25], ["Pd", "2a", 0, 0, 0], ["Cl", "4e", 0, 0, 0.2824], ["F", "8h", 0.2113, 0.2113, 0]], "relaxed_in": "r²SCAN", "starting_structure": "a calculated one from the Alexandria database"}, "ground_state": {"method": "r²SCAN", "program": "dft", "energy_above_hull_meV_per_atom": 34, "magnetic_order": "none"}, "notes_on_the_results": {"notes": ["Without the coupling, neither edge is a threefold level that lies clear of the other bands, so no split-off energy is given."]}, "run_times": {"this_property": ["r²SCAN+SOC single point with band energies (9 atoms, 75 k-points, with a search for the band edges over many further k-points): 6 s on 16 vCPUs (AMD EPYC)."]}}